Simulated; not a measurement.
{"step": "CH3C* → CH3* + C*", "face": "C54-TiSi₂(131)", "about": "Part of a network of reactions for the thermal atomic layer deposition of TiSi2 on itself. The slab was cut from the crystal at rev-vdW-DF2's lattice (a = 4.805, b = 8.267, c = 8.541 Å), and is 7.5 Å thick, with its lowest 50% of atoms held and Si and Ti outermost. In rev-vdW-DF2 its surface energy is 10% above that of the lowest face that was tried, (111), at chemical potentials midway between those of the film's equilibria with its two neighbouring solids. In rev-vdW-DF2's tests of this slab with Cl, CO and an adatom, a finer k-mesh than the energies' moved an energy of adsorption by up to 0.01 eV (0.8%), a wider cell (where the site was the same) by 0.008 eV (0.5%), and more held layers by 0.01 eV (0.7%), where the percentages are of those energies' mean size. By rev-vdW-DF2's static energies this ending would take up more Si even at the film's Si-poor limit, so a lone fragment here binds to a face that would probably be partly covered. The film is taken to be this form of the crystal, though it may grow in another, or be amorphous.", "method": "Plane-wave PAW DFT in our DFT code. rev-vdW-DF2 made the structures and vibrations, from starts that learned potentials proposed, and r²SCAN+rVV10, optB88-vdW and RPBE are single points on those structures. optB88-vdW is close kin to rev-vdW-DF2, so their agreement shows little, and RPBE has no dispersion, so it binds large fragments too weakly. A star marks what is adsorbed. Each fragment is alone in its cell on a clean face, where a film that grows is crowded and rough. Energies are electronic, with no zero-point energy unless they say so. The slab is Ti24Si48, with its lowest 36 atoms held, in a cell of 1.11 nm² by 22.5 Å, with a dipole correction. Its k-mesh is 2×2 shifted for structures and 3×3 shifted for energies, which are extrapolated from a Gaussian smearing of 0.2 eV. Each energy had a search for lower electronic states. rev-vdW-DF2's also tested for a magnet, and the other methods have spin only where it found one. Wavenumbers are with the slab held still, so by the reduced mass the stretch of a bond to one of its atoms is too low, by up to about half where that atom is much the lighter. Reactants and products are each at their lowest found, and apart, from runs that aren't among those timed here. Atoms count as bonded within 1.22 times the sum of their covalent radii plus 0.1 Å, and hollows of different stacking aren't told apart.", "search": "The learned potential PET-MAD began 18 scans and 40 guesses with the bonds half made, and refined the lowest, which it also tried at 24 other places. Another learned potential climbed from 32 copies of the lowest tops. DFT tried 1 of the lowest paths, and a lower one may exist. Moves between sites and conformers are taken to be faster than the step. One calculator jumped between all these structures, which is the likely cause of any warning on its trajectory's energy.", "known_errors": ["Against 15 barriers of small molecules on Ru, Rh, Ir and NiAl, derived from measurements (three are those of functionals that match molecular beams, one of them RPBE), the mean absolute error was 0.41 eV (46% of the mean size) in rev-vdW-DF2, 0.50 (55%) in r²SCAN+rVV10, 0.35 (39%) in optB88-vdW and 0.16 (18%) in RPBE. On average rev-vdW-DF2 put the 7 from the gas 0.56 eV (77%) too low, the 5 splittings on the surface 0.29 eV (31%) too low and the 3 recombinations 0.28 eV (22%) too high. In rev-vdW-DF2, 29 differences between them of over 0.2 eV (0.87 on average) were 58% off, and 86% had the right sign. So rev-vdW-DF2 missed our pass mark (0.2 eV and 25%, with differences under 50% off and 85% right in sign). RPBE met it. Trends between faces are barely tested. No measured case had a halogen, a precursor or a large ligand, or was on Mo or a silicide.", "A random 162 steps were searched again on PET-MAD alone, about three times as hard and from another seed. In rev-vdW-DF2 its top was over 0.1 eV lower (about 14% of a typical barrier) in 24, and that much higher in 11. Only 10 of the lower ones were converged saddles that lead to the products, and those were at most 0.5 eV lower.", "As a test of the program alone, VASP made r²SCAN+rVV10 single points on the same structures for 1099 steps of smaller fragments without spin. Its barriers differed from our DFT code's by a mean 0.004 eV (0.6% of their mean size), and by at most 0.03."], "outcome": "The top is a saddle that was converged on DFT's forces, with a negative curvature along its mode. DFT relaxations from its two sides gave the structures before and after it. Those could stop at 0.05 eV/Å, so either may be a shelf and no true minimum.", "top_above_the_reactants_eV": {"rev-vdW-DF2": 1.44, "r²SCAN+rVV10": 1.44, "optB88-vdW": 1.35, "RPBE": 1.52, "range": "0.17 eV, 12% of their mean size (0.09 eV without RPBE)"}, "reaction_energy_eV": {"rev-vdW-DF2": 0.58, "r²SCAN+rVV10": 0.48, "optB88-vdW": 0.46, "RPBE": 0.65, "range": "0.19 eV, 35% of their mean size (0.12 eV without RPBE)", "signs": "agree"}, "rates": {"about": "By transition-state theory, at kT/h over the highest in free energy of the top and the two sides, with no tunnelling, diffusion or count of equivalent paths. Where two fragments meet, a constant is per site, and is to be multiplied by both coverages. The adsorbate's atoms vibrate harmonically on a rigid slab, with imaginary modes and those under 50 cm⁻¹ raised to that, which understates the entropy of what is loosely bound.", "°C": [200, 300, 400], "forward": {"rev-vdW-DF2_zero_point_change_to_the_top_eV": -0.1, "rev-vdW-DF2_prefactor_over_the_top_at_300_°C_per_s": "1.9e+13", "log10_rate_constant_per_s": {"rev-vdW-DF2": [-1.0, 1.5, 3.4], "r²SCAN+rVV10": [-1.1, 1.5, 3.4], "optB88-vdW": [-0.1, 2.3, 4.0], "RPBE": [-1.9, 0.8, 2.8], "range": [1.8, 1.5, 1.2], "range_without_RPBE": [1.0, 0.8, 0.6]}}, "backward": {"rev-vdW-DF2_zero_point_change_to_the_top_eV": -0.05, "rev-vdW-DF2_prefactor_over_the_top_at_300_°C_per_s": "1.0e+13", "log10_rate_constant_per_s": {"rev-vdW-DF2": [4.3, 5.9, 7.0], "r²SCAN+rVV10": [3.3, 5.1, 6.3], "optB88-vdW": [4.0, 5.6, 6.8], "RPBE": [4.3, 5.8, 7.0], "range": [1.0, 0.8, 0.7], "range_without_RPBE": [1.0, 0.8, 0.7]}}}, "in_rev-vdW-DF2": {"apart": {"CH3C*": "C to 1 Si and 2 Ti; C to 1 Ti; H to 1 Ti", "CH3*": "C to 1 Si", "C*": "C to 2 Si and 2 Ti"}, "along_the_path": {"before": {"eV_against_the_top_on_the_structures_mesh": -1.43, "parting_C1–C2_Å": 1.51, "bonded": "C to 2 Si and 2 Ti; C to 1 Ti"}, "top": {"eV_against_the_top_on_the_structures_mesh": 0.0, "parting_C1–C2_Å": 2.23, "bonded": "C to 2 Si and 2 Ti; C to 1 Ti"}, "after": {"eV_against_the_top_on_the_structures_mesh": -0.46, "parting_C1–C2_Å": 3.18, "bonded": "C to 2 Si and 2 Ti; C to 1 Ti"}}, "at_the_top": {"bonds_to_the_slab_Å": {"C1–Si(s)": [1.83, 1.84], "C1–Ti(s)": [2.1, 2.4], "C2–Ti(s)": [2.2]}, "own_bonds_Å": {"C2–H3": 1.09, "C2–H4": 1.11, "C2–H5": 1.11}, "bader_charge_e": -2.15, "bader_charges_e": {"C1": -1.91, "C2": -0.32, "H3": 0.05, "H4": 0.01, "H5": 0.01}, "work_function_eV": {"clean": 4.38, "with_it": 4.29}, "d_band_centre_of_the_bonded_atoms_when_clean_eV": 1.09, "largest_move_of_a_slab_atom_Å": 0.9, "wavenumbers_cm-1": "375i 131 193 226 307 382 489 621 816 1050 1330 1387 2850 2962 3090", "structure_Å": "C1 0.00 0.00 0.21; C2 1.10 -0.67 2.04; H3 0.62 0.19 2.53; H4 2.20 -0.61 2.19; H5 0.67 -1.62 2.40; Ti(s) -1.33 1.83 -0.59; Si(s) 1.26 0.99 -0.69; Si(s) -1.72 -0.60 0.41; Ti(s) 1.52 -1.44 0.03"}}, "notes_on_the_results": {"doubts": ["C* moves an atom of the slab by 0.88 Å, so it doesn't simply lie on the face as that was cut.", "The top moves an atom of the slab by 0.9 Å, so it doesn't simply lie on the face as that was cut."]}, "run_times": ["a search for a fragment's poses with the learned potential PET-MAD (77 atoms): 166 s on 16 vCPUs (AMD EPYC).", "a search for a step's saddles with the learned potential PET-MAD (77 atoms): 2,419 s on 16 vCPUs (Intel Xeon).", "rev-vdW-DF2 search for a saddle and its ends in our DFT code, with the learned potential PET-MAD choosing the steps (77 atoms): 419 s on 16 vCPUs (Intel Xeon).", "rev-vdW-DF2 relaxation of a slab in our DFT code (72 atoms): 31 s on 16 vCPUs (AMD EPYC).", "rev-vdW-DF2 single point on a slab in our DFT code, with a search for lower electronic states, 3 runs (72 to 77 atoms): 17 to 243 s each on 16 vCPUs (AMD EPYC, Intel Xeon).", "r²SCAN+rVV10 single point on a slab in our DFT code, with a search for lower electronic states, 2 runs (72 to 77 atoms): 97 to 189 s each on 16 vCPUs (AMD EPYC, Intel Xeon).", "optB88-vdW single point on a slab in our DFT code, with a search for lower electronic states, 2 runs (72 to 77 atoms): 38 to 41 s each on 16 vCPUs (AMD EPYC, Intel Xeon).", "RPBE single point on a slab in our DFT code, with a search for lower electronic states, 2 runs (72 to 77 atoms): 24 to 38 s each on 16 vCPUs (AMD EPYC, Intel Xeon).", "searches for saddles and their ends with a learned potential, and not DFT (77 atoms): 43 s on one shared H100.", "rev-vdW-DF2 force constants of an adsorbate by finite differences in our DFT code (77 atoms): 207 s on 16 vCPUs (AMD EPYC)."]}